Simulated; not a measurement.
{"formula": "RhRuSe4", "space_group": "P2_1/c", "property": "electric field gradients and quadrupole couplings", "method": {"name": "r²SCAN", "program": "dft", "known_error": "In our tests on 74 crystals, 83 quadrupole couplings of various elements lay typically 10% from the measured ones, and within 25% four times in five, though small ones can be far off."}, "notes": ["The gradients are for atoms at rest. Vzz is the tensor's principal value of largest size. A coupling is the size of eQVzz/h, for the isotope's tabulated quadrupole moment Q (Stone, IAEA, INDC(NDS)-0833, 2021). A site's number counts its element's sites in the structure's order."], "caution": "Some of these results are doubtful; see the notes after them.", "values": {"sites": {"Rh": {"Vzz_1e21_V_per_m2": -3.22, "asymmetry": 0.27}, "Ru": {"Vzz_1e21_V_per_m2": -4.54, "asymmetry": 0.22, "Vzz_axis": "at 57° to its shortest bond (to Se)", "isotope": "101Ru", "quadrupole_coupling_size_MHz": 50.5, "highest_NQR_line_MHz": 15.0}, "Se1": {"Vzz_1e21_V_per_m2": 21.0, "asymmetry": 0.32}, "Se2": {"Vzz_1e21_V_per_m2": 22.2, "asymmetry": 0.23}}}, "structure": {"cell": {"a": 5.995, "b": 6.011, "c": 6.012, "beta": 90.01}, "sites": [["Rh", "2a", 0, 0, 0], ["Ru", "2d", 0.5, 0, 0.5], ["Se", "4e", 0.1254, 0.1209, 0.6203], ["Se", "4e", 0.3812, 0.6241, 0.6244]], "relaxed_in": "r²SCAN", "starting_structure": "a calculated one from the Alexandria database"}, "ground_state": {"method": "r²SCAN", "program": "dft", "energy_above_hull_meV_per_atom": 38, "magnetic_order": "none"}, "notes_on_the_results": {"notes": ["By Löwdin's projections, Ru's d orbitals hold 7.38 electrons, and dxy + dx²−y² − (dxz + dyz)/2 − dz² is −0.19, with z along the axis of Vzz. These counts move charge from anions to cations, so they compare only between sites with like neighbours, and to about 0.03 electron. A positive imbalance makes Vzz more positive, but uneven p orbitals, which aren't counted, often outweigh it.", "At Rh, Se1 and Se2, a coarser mesh of k-points may change the gradient by up to a quarter, or by 0.04 × 10²¹ V/m² where it is small."]}, "run_times": {"this_property": ["r²SCAN single point with electric field gradients, 2 runs (12 atoms): 16 s (392 k-points) and 30 s (896 k-points) on 16 vCPUs (AMD EPYC).", "r²SCAN single point (12 atoms, 392 k-points): 25 s on 16 vCPUs (AMD EPYC).", "Together these used 19 vCPU-minutes."]}}